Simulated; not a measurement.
{"material": "amorphous SiO₂/largely crystalline HfO₂ with an oxide layer of Tm, at 10.9×10¹⁴ cations/cm²", "family": "thinner and thicker dipole layers between amorphous silica and largely crystalline hafnia", "design": {"dopant": "Tm", "codopant": null, "share": 50, "cations": 12}, "added_cations_1e14_per_cm2": {"Tm": 10.88}, "method": "Learned potentials made this structure. NEP89 quenched the two films, and PET-MAD relaxed them, and then, with every mass set to 25 u, melted the middle of the stack at 5000 K, held it at 3200 K for 4.5 ps, cooled it to 1400 K in 9 ps and then to 100 K, and relaxed it. r²SCAN in our DFT code at 500 eV (PAW, Γ point, dipole correction) then relaxed it for up to 12 steps, towards 0.12 eV/Å. Atoms tagged 0 stayed where the potentials put them, and those tagged 2 moved as one body. The undoped stacks' and crystalline oxides' values were calculated beforehand in our DFT code, with the same PAW files. A threshold shift is the vacuum step of a blank, which is the same stack with a layer of HfO₂, less this stack's. The learned potential is poor for open 4f shells, so it melted Lu in place of Tm, and only the DFT relaxation tells the two apart. There Tm is trivalent, with its 4f electrons held in the core, so their levels are left out of the gap. The blank's layer has as many cations as this one. What HSE06 adds to the blank is taken from a blank with eight. No cell was tested for whether bonds still join the silica to the hafnia.", "check_against_measurements": "At this dose the method failed its check. With La, Al and Y, mean shifts from the blank were 0.37 V off, where predicting no shift gives 0.29, though the three came out in the measured order. From the stack with no layer, which wasn't the check's zero, they were 0.20 V off. The measured values were interpolated or scaled from other doses, and the other elements and quantities are unchecked at this one. No measured shift was compared for Tm.", "limits": "There is no silicon channel, gate metal or fixed charge, and the layer was put at the interface by hand. The potentials have no explicit long-range electrostatics. PET-MAD's energies favour large dipoles more than r²SCAN's do, so it probably exaggerates differences between layers. The slab's free faces can set its gap. The melt's height is fixed by an assumed volume for each oxide, which the added thickness mostly repeats.", "note": "This is one small glass. Its step scatters from glass to glass by 0.6 to 1.2 V, depending on the layer, so only the mean of many is a prediction. A state's shares are as our DFT code divides it among the atoms, and another division would give other shares.", "caution": "Some of these results are doubtful; see the notes after them.", "zero_of_the_shifts": "The blank only adds HfO₂ to HfO₂, which should shift nothing, yet its vacuum step lies 0.41 ± 0.05 V from that of the stack with no layer, for an unknown cause. So the zero of these shifts is unsure by about that much, and those from the blank were mostly more negative than the measured ones. This layer's mean shift is negative from the blank and positive from the stack with no layer, so the calculation doesn't show which way it moves a threshold.", "threshold_shift_of_all_cells_V": {"mean": -0.392, "standard_error": 0.08, "cells": 128, "mean_from_the_stack_with_no_layer": 0.018}, "r2SCAN": {"vacuum_step_hafnia_less_silica_eV": -0.798, "slab_gap_eV": 4.318, "highest_filled_state_shares": {"O": 0.95, "Si": 0.0, "Hf": 0.02, "Tm": 0.03}, "lowest_empty_state_shares": {"O": 0.39, "Si": 0.0, "Hf": 0.61, "Tm": 0.0}, "threshold_shift_V": 0.098, "largest_force_left_eV_per_angstrom": 0.094, "dopants": {"Tm": {"effective_coordination_number": 5.46, "oxygen_bond_angstrom": 2.22, "share_of_its_oxygens_on_Si": 0.48, "share_of_its_oxygens_on_Hf": 0.5}}, "Si_O_Si_bridges": 40, "oxygens_on_one_Si": 17, "O_O_bonds": 0}, "structure_from_the_learned_potentials": {"cell_angstrom": [10.5, 10.5, 31.0], "elements": "O O O O O O Si Si O Si Si O Si Si O O O Si O O O O O Si O Si O O O O O O Si O O Si Si Si O Si O O O O Si O O O Si O O Si Si Si O Si O O O Si O Si O O O Si O O O Si O O O Hf O Hf O O Hf O O O O O Hf Hf O O O O O O Hf O Hf O O O O Hf O O O O O O Hf Hf Hf Hf O O Hf O O O Hf Hf O O O Hf O O O Hf Hf Hf O Hf O O O Hf Hf O O Hf O O O O O Hf Tm O O Tm O Tm Tm O Tm O O Tm O Tm Tm O O O Tm Tm O Tm O O O O O Tm O O", "tags": "010010110101110000001111100001100101110110010101000011100010001111111111211221122212122212112112111122211112121122222122212122222121121112112111111111111111111111111111111111", "positions_angstrom": [[6.141, 8.973, 7.612], [8.513, 3.509, 13.296], [9.391, 1.949, 9.372], [10.166, 5.298, 6.566], [0.883, 7.8, 10.24], [6.963, 2.756, 8.724], [8.337, 3.201, 9.44], [2.848, 9.624, 13.018], [1.742, 6.793, 5.794], [4.908, 8.906, 10.719], [8.683, 5.002, 7.172], [8.724, 0.178, 11.45], [7.493, 4.457, 12.178], [3.571, 7.87, 15.353], [5.403, 3.307, 6.766], [3.148, 7.397, 7.971], [1.824, 9.548, 8.295], [3.17, 6.574, 6.566], [3.683, 3.306, 8.744], [4.172, 9.455, 9.361], [6.271, 9.713, 11.106], [5.055, 3.798, 15.453], [7.497, 8.523, 13.002], [2.938, 3.723, 10.145], [5.111, 7.3, 10.538], [0.199, 6.823, 6.316], [8.494, 9.266, 6.888], [4.538, 7.1, 5.838], [6.724, 8.22, 5.316], [3.011, 2.4, 11.091], [8.549, 6.762, 14.724], [7.877, 6.436, 6.95], [0.592, 8.653, 8.882], [1.426, 4.212, 10.052], [10.077, 9.801, 9.365], [9.023, 0.39, 9.831], [0.766, 7.561, 11.871], [7.339, 10.0, 12.296], [7.638, 0.006, 9.126], [8.544, 7.265, 13.18], [4.049, 9.236, 12.038], [3.407, 5.007, 6.818], [8.854, 4.558, 8.745], [8.401, 5.861, 12.333], [5.357, 8.448, 6.255], [2.173, 7.788, 16.221], [4.016, 9.436, 6.597], [0.629, 2.493, 12.345], [8.147, 7.855, 6.106], [7.968, 3.675, 6.486], [6.979, 1.038, 6.779], [7.304, 10.127, 7.6], [2.25, 2.209, 12.521], [5.238, 5.699, 10.247], [7.234, 0.72, 13.353], [4.506, 4.257, 7.733], [0.11, 7.644, 7.718], [5.345, 5.358, 8.647], [8.059, 4.363, 16.068], [3.329, 9.028, 8.045], [9.567, 7.525, 5.338], [6.842, 2.643, 7.114], [8.389, 3.544, 11.007], [8.909, 1.926, 15.558], [2.448, 0.667, 12.947], [9.713, 0.528, 15.892], [3.92, 4.905, 10.866], [10.383, 0.11, 14.485], [6.545, 5.116, 10.92], [8.417, 5.936, 16.168], [9.809, 7.954, 12.465], [8.671, 10.012, 16.521], [10.302, 3.69, 25.682], [3.34, 9.433, 20.288], [3.331, 8.03, 21.884], [10.3, 10.38, 24.156], [5.051, 9.262, 23.869], [5.272, 5.659, 19.94], [5.062, 6.846, 21.614], [5.05, 6.54, 23.67], [5.051, 4.01, 23.86], [6.799, 3.691, 25.679], [3.33, 9.486, 18.291], [8.55, 9.265, 23.863], [5.168, 1.517, 21.526], [6.801, 5.129, 24.15], [10.303, 6.496, 25.621], [10.298, 1.247, 25.633], [8.309, 2.793, 19.845], [1.55, 9.26, 23.864], [10.186, 2.642, 21.735], [3.285, 5.452, 21.843], [1.55, 7.788, 25.253], [3.3, 0.459, 21.85], [3.303, 4.702, 19.786], [8.552, 4.015, 23.867], [10.344, 0.123, 21.971], [1.875, 3.063, 20.341], [6.797, 0.139, 21.982], [6.892, 9.361, 20.293], [5.058, 1.289, 23.672], [8.551, 6.542, 23.667], [3.298, 8.936, 25.683], [2.804, 3.273, 13.561], [6.87, 7.921, 21.737], [5.021, 8.241, 20.053], [6.708, 4.115, 20.343], [1.551, 2.541, 25.258], [8.582, 6.726, 21.531], [5.05, 7.789, 25.256], [1.347, 5.645, 19.879], [3.506, 1.225, 17.0], [10.303, 5.127, 24.15], [3.301, 6.494, 25.625], [1.555, 6.537, 23.667], [10.299, 8.937, 25.68], [3.301, 10.374, 24.155], [10.352, 9.361, 20.185], [6.8, 6.497, 25.624], [6.801, 8.938, 25.682], [8.552, 1.295, 23.672], [1.375, 1.544, 21.578], [1.553, 4.008, 23.863], [8.619, 8.113, 19.848], [3.302, 3.688, 25.68], [3.302, 5.126, 24.15], [8.55, 7.792, 25.252], [5.052, 2.543, 25.254], [3.303, 1.246, 25.625], [8.524, 1.515, 21.493], [1.547, 1.288, 23.675], [6.295, 3.719, 18.326], [6.835, 2.661, 21.828], [6.801, 10.38, 24.157], [4.807, 2.922, 17.15], [1.678, 8.25, 20.062], [4.674, 3.18, 20.557], [8.551, 2.542, 25.259], [8.597, 0.107, 20.006], [5.241, 0.324, 19.86], [6.805, 1.248, 25.632], [10.293, 7.956, 21.691], [10.36, 3.322, 18.208], [1.546, 6.831, 21.588], [1.599, 2.157, 18.283], [3.867, 6.649, 14.4], [0.214, 8.843, 18.154], [9.42, 1.51, 13.231], [3.146, 3.625, 18.077], [5.226, 10.293, 17.394], [7.003, 2.85, 14.739], [7.218, 6.672, 17.01], [8.633, 8.294, 17.632], [3.363, 6.255, 18.372], [1.047, 6.043, 12.261], [8.313, 2.844, 17.629], [1.399, 0.429, 19.869], [5.345, 7.073, 18.096], [10.213, 4.147, 20.2], [6.739, 5.402, 22.055], [9.761, 6.398, 17.017], [6.318, 1.597, 16.708], [0.032, 4.414, 11.559], [2.024, 9.927, 16.685], [6.182, 4.124, 13.125], [1.305, 6.936, 18.01], [6.645, 8.991, 18.293], [3.236, 9.358, 14.597], [0.486, 0.866, 16.904], [10.309, 5.463, 22.042], [8.39, 5.377, 20.062], [4.227, 4.729, 13.704], [1.668, 8.649, 12.62], [4.778, 8.339, 16.35]]}, "structure_after_r2SCAN": {"cell_angstrom": [10.5, 10.5, 31.0], "elements": "O O O O O O Si Si O Si Si O Si Si O O O Si O O O O O Si O Si O O O O O O Si O O Si Si Si O Si O O O O Si O O O Si O O Si Si Si O Si O O O Si O Si O O O Si O O O Si O O O Hf O Hf O O Hf O O O O O Hf Hf O O O O O O Hf O Hf O O O O Hf O O O O O O Hf Hf Hf Hf O O Hf O O O Hf Hf O O O Hf O O O Hf Hf Hf O Hf O O O Hf Hf O O Hf O O O O O Hf Tm O O Tm O Tm Tm O Tm O O Tm O Tm Tm O O O Tm Tm O Tm O O O O O Tm O O", "tags": "010010110101110000001111100001100101110110010101000011100010001111111111211221122212122212112112111122211112121122222122212122222121121112112111111111111111111111111111111111", "positions_angstrom": [[6.141, 8.973, 7.612], [8.482, 3.561, 13.286], [9.391, 1.949, 9.372], [10.166, 5.298, 6.566], [0.865, 7.791, 10.231], [6.963, 2.756, 8.724], [8.339, 3.199, 9.442], [2.826, 9.682, 12.982], [1.742, 6.793, 5.794], [4.898, 8.915, 10.718], [8.683, 5.002, 7.172], [8.707, 0.184, 11.437], [7.491, 4.476, 12.16], [3.478, 7.917, 15.298], [5.403, 3.307, 6.766], [3.148, 7.397, 7.971], [1.824, 9.548, 8.295], [3.17, 6.574, 6.566], [3.683, 3.306, 8.744], [4.172, 9.455, 9.361], [6.232, 9.768, 11.084], [4.943, 3.847, 15.325], [7.464, 8.56, 12.957], [2.965, 3.746, 10.151], [5.136, 7.314, 10.535], [0.199, 6.823, 6.316], [8.494, 9.266, 6.888], [4.538, 7.1, 5.838], [6.724, 8.22, 5.316], [3.044, 2.423, 11.088], [8.455, 6.809, 14.694], [7.877, 6.436, 6.95], [0.592, 8.653, 8.882], [1.461, 4.262, 10.087], [10.077, 9.801, 9.365], [9.025, 0.392, 9.827], [0.75, 7.614, 11.87], [7.306, 10.04, 12.266], [7.638, 0.006, 9.126], [8.504, 7.299, 13.152], [4.02, 9.218, 12.028], [3.407, 5.007, 6.818], [8.854, 4.558, 8.745], [8.398, 5.89, 12.306], [5.357, 8.448, 6.255], [2.059, 7.848, 16.114], [4.016, 9.436, 6.597], [0.593, 2.466, 12.234], [8.147, 7.855, 6.106], [7.968, 3.675, 6.486], [6.979, 1.038, 6.779], [7.304, 10.127, 7.6], [2.21, 2.253, 12.48], [5.274, 5.718, 10.238], [7.187, 0.779, 13.294], [4.506, 4.257, 7.733], [0.11, 7.644, 7.718], [5.345, 5.358, 8.647], [7.962, 4.399, 16.006], [3.329, 9.028, 8.045], [9.567, 7.525, 5.338], [6.842, 2.643, 7.114], [8.389, 3.532, 11.006], [8.818, 1.98, 15.457], [2.494, 0.741, 12.946], [9.6, 0.59, 15.847], [3.964, 4.916, 10.878], [10.366, 0.162, 14.487], [6.607, 5.145, 10.853], [8.319, 5.966, 16.131], [9.785, 7.974, 12.457], [8.505, 10.096, 16.413], [10.157, 3.861, 25.577], [3.191, 9.551, 20.17], [3.182, 8.177, 21.78], [10.156, 10.551, 24.052], [4.906, 9.433, 23.765], [5.135, 5.768, 19.858], [4.918, 6.983, 21.513], [4.905, 6.711, 23.565], [4.906, 4.181, 23.755], [6.654, 3.862, 25.575], [3.177, 9.561, 18.171], [8.406, 9.436, 23.759], [5.022, 1.636, 21.417], [6.656, 5.3, 24.046], [10.158, 6.667, 25.517], [10.154, 1.418, 25.529], [8.18, 2.928, 19.762], [1.405, 9.431, 23.76], [10.05, 2.765, 21.633], [3.146, 5.598, 21.753], [1.405, 7.959, 25.149], [3.161, 0.591, 21.757], [3.169, 4.808, 19.695], [8.407, 4.186, 23.763], [10.206, 0.256, 21.86], [1.741, 3.18, 20.246], [6.654, 0.276, 21.872], [6.755, 9.49, 20.185], [4.914, 1.46, 23.568], [8.406, 6.714, 23.563], [3.153, 9.107, 25.579], [2.653, 3.385, 13.505], [6.728, 8.064, 21.631], [4.876, 8.358, 19.953], [6.568, 4.237, 20.253], [1.406, 2.712, 25.154], [8.44, 6.874, 21.426], [4.905, 7.96, 25.152], [1.22, 5.756, 19.783], [3.355, 1.32, 16.892], [10.158, 5.298, 24.046], [3.156, 6.665, 25.521], [1.41, 6.708, 23.563], [10.154, 9.109, 25.576], [3.156, 10.546, 24.051], [10.22, 9.487, 20.072], [6.655, 6.668, 25.52], [6.656, 9.11, 25.578], [8.407, 1.466, 23.568], [1.237, 1.663, 21.476], [1.408, 4.179, 23.759], [8.488, 8.245, 19.748], [3.157, 3.859, 25.576], [3.157, 5.297, 24.046], [8.405, 7.964, 25.148], [4.907, 2.714, 25.15], [3.158, 1.417, 25.52], [8.385, 1.647, 21.389], [1.402, 1.459, 23.571], [6.151, 3.798, 18.235], [6.69, 2.789, 21.725], [6.656, 10.552, 24.053], [4.68, 3.002, 17.035], [1.535, 8.355, 19.951], [4.524, 3.301, 20.48], [8.406, 2.713, 25.154], [8.462, 0.241, 19.892], [5.091, 0.438, 19.74], [6.66, 1.419, 25.528], [10.158, 8.104, 21.585], [10.23, 3.417, 18.123], [1.404, 6.962, 21.484], [1.487, 2.271, 18.188], [3.798, 6.712, 14.332], [0.086, 8.942, 18.026], [9.382, 1.561, 13.207], [3.053, 3.728, 17.989], [5.072, 10.362, 17.291], [6.891, 2.854, 14.656], [7.112, 6.705, 16.956], [8.5, 8.371, 17.532], [3.242, 6.342, 18.273], [1.08, 6.109, 12.273], [8.195, 2.889, 17.564], [1.286, 0.534, 19.768], [5.24, 7.138, 18.042], [10.075, 4.271, 20.106], [6.593, 5.547, 21.958], [9.656, 6.441, 16.971], [6.187, 1.676, 16.6], [0.033, 4.47, 11.582], [1.853, 10.009, 16.559], [6.131, 4.141, 13.029], [1.186, 7.035, 17.927], [6.514, 9.079, 18.191], [3.193, 9.411, 14.552], [0.311, 0.949, 16.905], [10.168, 5.614, 21.938], [8.238, 5.511, 19.974], [4.151, 4.806, 13.563], [1.599, 8.78, 12.559], [4.682, 8.361, 16.293]]}, "notes_on_the_results": {"known_limit": "Where our DFT code holds a lanthanide's 4f shell in the core, it uses pslibrary's PAW files with an added f projector. That projector was set by agreement with VASP, so a repeat in VASP isn't wholly independent. "}, "run_times": ["melt and quench of 2 cells with the learned potential PET-MAD, 64 runs (174 atoms): 3,238 to 5,021 s each on 4 vCPUs (AMD EPYC).", "r²SCAN relaxation in our DFT code, 128 runs (174 atoms): 156 to 1,093 s each on 16 vCPUs (AMD EPYC, Intel Xeon).", "HSE06 single point in our DFT code, 4 runs (174 atoms): 609 to 1,750 s each on 16 vCPUs (AMD EPYC, Intel Xeon)."]}